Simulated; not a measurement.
{"film": "amorphous In–Ga–Zn oxide (In:Ga:Zn = 3:2:1)", "defect": "one added H", "method": "Plane-wave PAW DFT in VASP 6.6.1, with the potentials In_d, Ga_d_GW, Zn, O and H, at 450 eV, in a periodic amorphous cell of about 72 metal atoms, made self-consistent at the one k-point (¼, ¼, ¼). Each run begins with a rough one in PBEsol, which in a charged cell gives a BRMIX warning, as it starts from neutral atoms. Every run is a single point at a structure that r²SCAN relaxed in our DFT code, in a cell that a learned potential had quenched. A defect's structure is a minimum from a search about one site. It needn't be the lowest there, nor its charge the stable one. The cell has one defect for about 100 O, and a uniform background cancels any charge. Its O are matched to the perfect film's by the least movement, which also names any vacant site, and a distance from the defect is from the nearest of that site and its H. r²SCAN and LAK are meta-GGAs, and HSE06 is a screened hybrid. A shift is a core electron's binding energy, as XPS sees it, less its element's mean in the perfect cell. An initial-state shift has no hole, and is that of the depth of r²SCAN's 1s level, for the metals too. A shift with the hole comes from the cost in total energy of taking an electron from one atom's O 1s, In 3d, Ga 2p or Zn 2p shell and out of the cell, while the valence electrons relax, without spin, and the atoms and the other core electrons are held. That cost less the 1s level's depth is set against its mean over eight O, or two atoms of that metal, drawn at random from the perfect cell, and the difference is added to the initial-state shift. A defect's cell is aligned with the perfect one on the levels of the half of the atoms that lie furthest from the defect. The atoms described are any hydroxyl's O, the nearest metal to any H on metal and, where electrons are trapped, the nearby metal or pair of metals whose spheres gain most s electrons in r²SCAN. Beside an H, those must also match the metals that hold the electrons in our DFT code. If that leaves no O or no metal, the most changed one is added, which is that within 4 Å whose 1s level the defect moves most, up or down. In, Ga and Zn count as bonded to O within 2.65, 2.35 and 2.5 Å, and to H within 2.45, 2.2 and 2.25, and H to O within 1.3.", "film's_making": "The film is modelled by 8 cubic, periodic and stoichiometric cells of 174 atoms, with no surface and no hydrogen of their own. A learned potential cooled each from a melt, at 10 K/ps from 1,900 to 700 K, at no pressure. r²SCAN relaxed the cells to zero pressure, though a cube keeps a shear stress of about 1 GPa, and aged them: it put a vacancy (neutral, and +2) or a proton at each O, or a hydride beside each metal atom, relaxed, undid that and relaxed again, and kept any form that was over 0.04 eV lower with no O–O or metal–metal bond. A wider search can still find lower ones. A sputtered or ALD film isn't made so, and its structure may differ.", "known_errors": "An initial-state shift can have the wrong sign beside a defect: in our first 450 or so defects, r²SCAN's hole added 0.4 to 1.0 eV at a hydroxyl, and took 0.3 to 1.0 eV from a metal with trapped electrons, 0.2 ± 0.1 from a hydride's metal and 0.1 ± 0.2 from an O beside a vacancy. Beside a charged defect that was alone, with no free carriers, the shifts would be roughly 0.2 eV higher for each positive charge and lower for each negative one, which can be 100% of them, and that isn't added. The few drawn atoms leave the zero of the shifts with a hole unsure by about 0.04 eV, or 8% of a shift of 0.5 eV. In five defects' cells, a cutoff of 600 eV or four k-points moved r²SCAN's shifts by at most 0.01 eV, or 2% of their mean size. Between gases, such shifts were within about 5% of those of PySCF with all electrons, though each metal had only two or three gases. No larger cell was tried, and no second code has repeated a film.", "lab_check": "Against hydroxyls' measured O 1s shifts in eight crystalline hydroxides and oxyhydroxides, r²SCAN's were 14% (0.16 eV) off on average, mostly too small, which passes our bar of 25%. LAK's and HSE06's were 12% off. In amorphous InGaZnO₄, ZnGa₂O₄ and ZnAl₂O₄, seven separations of O 1s from a metal's line, less the same in that metal's own oxide, were 92% (0.23 eV) off in r²SCAN, which misses that bar, though the sources themselves scatter by 0.1 to 0.3 eV. The shifts of metal–metal bonds in GaSe and InSe had the right sign and were 33% too small, but are too few for a test. No shift at a vacancy or a hydride was checked.", "series": "XPS shifts: added H atoms in amorphous In–Ga–Zn oxide (In:Ga:Zn = 3:2:1)", "cell": {"name": "cell 2, site 113", "atoms_with_no_defect": "In36 Ga24 Zn12 O102", "side_Å": 13.08, "film's_density_g/cm³": 6.15}, "charge": "−1", "hydrogen_is": "H on metal", "atoms_within_4_Å_of_the_defect_or_described_below,_by_their_numbers_in_this_cell,_xyz_in_Å": "H 174: 0.00 0.00 0.00; Ga 53: 0.29 -1.40 1.11; In 19: -0.08 1.69 -0.97; O 147: 2.09 -1.18 0.18; Zn 64: -2.29 0.32 0.77; O 126: -1.56 -1.37 1.34; O 98: -1.13 2.00 0.94; In 14: 1.48 -0.84 -1.83; O 110: -0.40 0.05 -2.49; O 127: -0.06 -2.26 -1.19; O 113: 1.88 1.86 -0.26; O 104: 0.92 -0.30 2.54; Ga 37: -1.58 -1.40 -1.89; In 2: 2.69 0.55 1.40; O 99: -2.93 -0.25 -1.05; In 4: -0.24 1.61 2.84; O 106: -1.90 2.51 -1.55; O 92: 0.62 -3.24 1.38; O 115: 1.67 2.29 2.27; O 137: 0.68 2.45 -2.91; O 107: 3.01 0.55 -2.42; O 101: -1.75 0.28 3.59", "about_this_form": ["This form came from a search for H on metal, which usually isn't the lowest at this charge: in r²SCAN a hydroxyl beside a metal–metal bond is often lower.", "The film doesn't go back once this defect is undone, so its changes include a lasting rearrangement."], "atoms": [{"line": "O 1s of atom 99", "is": "the most changed O within 4 Å", "neighbours_(and_how_many_O_each_metal_has)": "Ga at 1.97 Å (5 O), Zn at 2.01 Å (4 O), In at 2.06 Å (5 O), In at 2.27 Å (6 O)", "from_the_defect_Å": 3.12, "in_the_perfect_film": "In at 2.02 Å (5 O), Zn at 2.05 Å (5 O), Ga at 2.06 Å (6 O), In at 2.18 Å (6 O)", "moved_from_there_Å": 0.11, "initial-state_shift_in_r²SCAN_eV": 0.76, "of_which_the_change_from_the_perfect_film_eV": 0.57, "shift_with_the_hole_eV": {"r²SCAN": 0.75, "LAK": 0.77, "HSE06": 0.79}}, {"line": "Ga 2p of atom 53", "is": "the nearest metal to an H on metal", "neighbours": "O at 1.86, 1.89, 1.91 and 2.04 Å; H at 1.81 Å; nearest metal In at 3.04 Å", "from_the_defect_Å": 1.81, "in_the_perfect_film": "O at 1.79, 1.82, 1.85 and 1.94 Å; nearest metal In at 3.07 Å", "moved_from_there_Å": 0.26, "initial-state_shift_in_r²SCAN_eV": 0.02, "of_which_the_change_from_the_perfect_film_eV": -0.04, "shift_with_the_hole_eV": {"r²SCAN": -0.21, "LAK": -0.17, "HSE06": -0.24}}], "other_atoms_within_4_Å": {"columns": "the atom (and its neighbours), its distance from the defect in Å, its initial-state shift in r²SCAN, and the change in that from the perfect film, in eV", "rows": ["In 19 (5 O and 1 H, was 6 O) 1.95 0.09 0.22", "O 147 (In3Ga) 2.40 0.28 -0.38", "Zn 64 (4 O, was 5 O) 2.44 0.46 0.41", "O 126 (Ga2Zn) 2.47 -0.53 -0.15", "O 98 (In3Zn) 2.48 0.14 -0.01", "In 14 (5 O) 2.49 0.20 -0.10", "O 110 (In3Ga) 2.52 0.16 -0.04", "O 127 (In2Ga, was In2GaZn) 2.56 -0.27 0.11", "O 113 (In2Ga2) 2.66 -0.15 -0.07", "O 104 (In3Ga) 2.72 0.03 -0.28", "Ga 37 (5 O, was 6 O) 2.83 0.04 0.31", "In 2 (6 O) 3.08 0.06 -0.10", "In 4 (6 O) 3.27 0.09 -0.10", "O 106 (In4) 3.50 -0.13 0.01", "O 92 (In3Ga, was In2Ga) 3.58 -0.06 -0.25", "O 115 (In2GaZn) 3.63 0.10 -0.16", "O 137 (In3Ga) 3.86 0.13 0.06", "O 107 (InGa2) 3.90 -0.14 0.00", "O 101 (In2GaZn) 4.00 -0.02 -0.30"]}, "initial-state_shifts_in_r²SCAN_of_the_cell's_102_O": {"mean_change_from_the_perfect_film_of_the_14_within_4_Å_eV": -0.06, "greatest_eV": {"here": 0.98, "at_the_same_sites_in_the_perfect_film": 0.97}, "number_over_+0.8_eV": {"here": 3, "at_the_same_sites_in_the_perfect_film": 3}}, "rough_addition_to_the_shifts_beside_the_defect_if_it_were_alone,_with_no_background_or_free_carriers,_as_a_point_charge_in_the_film's_calculated_static_permittivity_eV": -0.18, "mean_seconds_for_one_hole_on_16_vCPUs,_with_the_last_two_starting_from_r²SCAN's_orbitals": {"the start in PBEsol": 308, "r²SCAN": 460, "LAK": 490, "HSE06": 3254}, "run_times": ["r²SCAN ground state, with core levels and field gradients, in VASP, 2 runs (174 to 175 atoms): 552 to 671 s each on 16 vCPUs (Intel Xeon).", "single points with a core hole in r²SCAN, then LAK, then HSE06, in VASP, 2 runs (175 atoms): 4,064 to 4,965 s each on 16 vCPUs (AMD EPYC, Intel Xeon).", "LAK ground state, with core levels and field gradients, in VASP (175 atoms): 980 s on 16 vCPUs (Intel Xeon).", "HSE06 ground state, with core levels and field gradients, in VASP (175 atoms): 4,193 s on 16 vCPUs (AMD EPYC)."]}